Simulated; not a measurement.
{"formula": "BaTiF5", "space_group": "C2/c", "property": "a calculation that gave no result", "of": {"calculation": "magnetocrystalline anisotropy", "settings": {"functional": "r2SCAN", "self-consistent": false}}, "method": {"name": "magnetocrystalline anisotropy, for the crystal as relaxed in r²SCAN+U (U = 1.4 eV on Ti)", "program": "dft"}, "notes": ["The remaining notes are on the crystal's structure and ground state.", "In our tests on five chlorides and bromides, the gap in r²SCAN with a U was up to 1.5 eV too narrow. We have tested no fluoride, whose gap may be several eV too narrow.", "r²SCAN+U can choose the wrong magnetic order, or give one to a crystal that really has none.", "A U can give moments to a compound with one d electron that really has none, as it does the metal SrVO₃, and VO₂, whose ions really pair."], "structure": {"cell": {"a": 9.796, "b": 7.132, "c": 8.162, "beta": 114.16}, "sites": [["Ba", "4e", 0, 0.4523, 0.25], ["Ti", "4a", 0, 0, 0], ["F", "4e", 0, 0.0615, 0.25], ["F", "8f", 0.0108, 0.2799, 0.9718], ["F", "8f", 0.2113, 0.017, 0.6058]], "relaxed_in": "r²SCAN+U (U = 1.4 eV on Ti)", "starting_structure": "a calculated one from the Alexandria database"}, "ground_state": {"method": "r²SCAN+U", "program": "dft", "energy_above_hull_meV_per_atom": 37, "magnetic_order": "antiferromagnetic"}, "notes_on_the_results": {"notes": ["The anisotropy is not settled, since second variation couldn't be solved, and self-consistent runs alone aren't made for an order of so low a symmetry. The finest k-mesh has 45 points, with a smearing of 0.05 eV.", "The remaining notes are on the crystal's structure and ground state.", "The crystal lies 37 meV per atom above another structure of this formula, one from our own calculations in space group P2_12_12_1."]}, "run_times": {"this_calculation": ["r²SCAN single point with force-theorem magnetic anisotropy, stopped by an error (14 atoms, 45 k-points, spin-polarised): 29 s on 16 vCPUs (AMD EPYC).", "r²SCAN single point (14 atoms, 45 k-points, spin-polarised): 15 s on 16 vCPUs (AMD EPYC).", "pymatgen, Ewald sums of magnetic dipoles: 1 s on 4 vCPUs (Intel Xeon).", "Together these used 12 vCPU-minutes."]}}